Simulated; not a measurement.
{"material": "amorphous SiO₂/largely crystalline HfO₂ with an oxide layer of 50% Dy and 50% Mg", "family": "dipole layers between amorphous silica and largely crystalline hafnia", "design": {"dopant": "Mg", "codopant": "Dy", "share": 50}, "added_cations_1e14_per_cm2": {"Dy": 3.63, "Mg": 3.63}, "method": "Learned potentials made this structure. NEP89 quenched the two films, and PET-MAD relaxed them, and then, with every mass set to 25 u, melted the middle of the stack at 5000 K, held it at 3200 K for 4.5 ps, cooled it to 1400 K in 9 ps and then to 100 K, and relaxed it. r²SCAN in our DFT code at 500 eV (PAW, Γ point, dipole correction) then relaxed it for up to 12 steps, towards 0.12 eV/Å. Atoms tagged 0 stayed where the potentials put them, and those tagged 2 moved as one body. The undoped stacks' and crystalline oxides' values were calculated beforehand in our DFT code, with the same PAW files. A threshold shift is the vacuum step of a blank, which is the same stack with a layer of HfO₂, less this stack's. The learned potential is poor for open 4f shells, so it melted Y in place of Dy, and only the DFT relaxation tells the two apart. There Dy is trivalent, with its 4f electrons held in the core, so their levels are left out of the gap.", "check_against_measurements": "This method missed its check: for six elements, differences between mean shifts were 0.32 V off, where 0.25 was allowed and predicting no change gives 0.44. That supports a large change's direction, and not its size. The other quantities are unchecked. Measured with Dy alone, in other stacks: about −0.25 V from a 1 nm cap, of which an unknown share reached the interface (Van Elshocht et al., Journal of Vacuum Science and Technology B 27, 209, 2009).", "limits": "There is no silicon channel, gate metal or fixed charge, and the layer was put at the interface by hand. The potentials have no explicit long-range electrostatics. PET-MAD's energies favour large dipoles more than r²SCAN's do, so it probably exaggerates differences between layers. The slab's free faces can set its gap. The melt's height is fixed by an assumed volume for each oxide, which the added thickness mostly repeats.", "note": "This is one small glass. Its step scatters from glass to glass by 0.6 to 1.2 V, depending on the layer, so only the mean of many is a prediction. A state's shares are as our DFT code divides it among the atoms, and another division would give other shares.", "caution": "Some of these results are doubtful; see the notes after them.", "zero_of_the_shifts": "The blank only adds HfO₂ to HfO₂, which should shift nothing, yet its vacuum step lies 0.26 ± 0.05 V from that of the stack with no layer, for an unknown cause. So the zero of these shifts is unsure by about that much, and those from the blank were mostly more negative than the measured ones.", "threshold_shift_of_all_cells_V": {"mean": -0.388, "standard_error": 0.078, "cells": 128, "mean_from_the_stack_with_no_layer": -0.124}, "r2SCAN": {"vacuum_step_hafnia_less_silica_eV": -1.04, "slab_gap_eV": 4.247, "highest_filled_state_shares": {"O": 0.94, "Si": 0.01, "Hf": 0.02, "Mg": 0.02, "Dy": 0.01}, "lowest_empty_state_shares": {"O": 0.39, "Si": 0.0, "Hf": 0.61, "Mg": 0.0, "Dy": 0.0}, "threshold_shift_V": -0.662, "largest_force_left_eV_per_angstrom": 0.093, "dopants": {"Dy": {"effective_coordination_number": 5.67, "oxygen_bond_angstrom": 2.264, "share_of_its_oxygens_on_Si": 0.4, "share_of_its_oxygens_on_Hf": 0.65}, "Mg": {"effective_coordination_number": 4.29, "oxygen_bond_angstrom": 2.027, "share_of_its_oxygens_on_Si": 0.29, "share_of_its_oxygens_on_Hf": 0.76}}, "Si_O_Si_bridges": 43, "oxygens_on_one_Si": 10, "O_O_bonds": 0}, "structure_from_the_learned_potentials": {"cell_angstrom": [10.5, 10.5, 29.0], "elements": "O O O O O Si Si Si Si O Si Si O O O O O O O O Si Si O O Si Si O O O O Si O O Si Si O O Si O O Si Si Si Si O Si O O O O O O Si Si O O O Si O O O O O Si O O O O O Si O O Hf O Hf Hf Hf Hf O O O O O O O O O O O Hf O O O O O O O O O O O O O O Hf Hf Hf O O O O O Hf Hf Hf O O O O O Hf Hf Hf Hf Hf Hf O Hf O Hf Hf O O O O O Hf Hf O O Hf O O O O Mg Mg O Dy O O O Dy Mg Dy O O O O Mg Dy O", "tags": "011010011110010011100101011000111100001111111011100001110000000000111001221111211121211221222121121212211212212121211212122122221122111121222112111111111111111111", "positions_angstrom": [[1.5, 6.109, 8.818], [10.019, 1.479, 13.998], [9.714, 9.793, 12.354], [9.453, 1.032, 5.491], [0.222, 7.42, 12.628], [4.208, 8.184, 6.496], [9.647, 2.476, 6.286], [10.472, 6.308, 13.737], [0.426, 8.795, 11.815], [3.972, 9.694, 11.104], [7.216, 4.0, 9.713], [3.072, 6.487, 8.685], [7.533, 4.379, 8.187], [9.964, 5.006, 12.756], [8.498, 3.562, 5.872], [2.8, 2.696, 7.81], [2.199, 1.686, 10.082], [0.676, 3.766, 10.859], [4.853, 5.372, 12.322], [9.347, 2.106, 7.849], [7.524, 4.675, 6.601], [9.897, 4.754, 11.112], [7.769, 8.031, 7.93], [5.401, 2.903, 13.244], [6.704, 9.218, 7.96], [0.215, 7.048, 9.214], [6.42, 8.621, 17.917], [3.265, 4.152, 5.726], [8.193, 6.123, 6.216], [9.105, 8.671, 5.69], [2.152, 3.03, 11.014], [8.132, 1.534, 12.267], [8.891, 0.644, 10.012], [7.56, 1.25, 10.775], [9.963, 10.041, 6.002], [0.976, 9.902, 5.483], [5.645, 8.907, 6.775], [2.952, 1.328, 8.675], [6.271, 0.325, 11.019], [2.316, 2.696, 12.592], [4.479, 5.172, 10.776], [3.44, 9.415, 12.64], [9.016, 0.499, 13.22], [5.632, 4.533, 13.492], [9.878, 6.076, 10.196], [2.338, 2.895, 6.253], [7.865, 0.055, 14.327], [3.763, 6.501, 10.165], [5.9, 4.835, 10.083], [3.351, 7.867, 7.849], [0.69, 3.065, 6.121], [9.98, 10.101, 7.625], [4.397, 5.188, 6.364], [5.072, 10.234, 10.096], [5.816, 9.048, 9.295], [3.393, 3.97, 10.572], [5.934, 4.643, 6.161], [2.359, 10.478, 6.098], [3.961, 5.355, 7.932], [3.424, 9.337, 5.676], [2.252, 0.192, 7.73], [2.692, 1.472, 5.503], [4.458, 0.77, 8.938], [8.807, 7.499, 6.823], [10.143, 7.243, 7.686], [4.354, 6.725, 5.749], [0.41, 8.386, 10.188], [8.464, 4.136, 10.748], [6.928, 2.425, 9.875], [9.003, 0.622, 8.406], [7.481, 0.161, 7.976], [1.823, 9.379, 12.309], [3.937, 4.97, 23.088], [5.087, 3.219, 23.513], [7.909, 8.464, 19.376], [5.756, 2.92, 17.335], [0.028, 6.74, 18.351], [0.141, 10.284, 17.966], [10.336, 3.228, 23.517], [9.382, 5.138, 17.764], [4.154, 4.542, 17.839], [1.827, 3.275, 19.698], [2.644, 3.226, 23.464], [10.206, 3.399, 16.02], [5.407, 4.97, 21.699], [6.834, 3.233, 19.797], [1.498, 6.66, 19.877], [5.406, 8.472, 21.697], [10.333, 10.227, 23.512], [3.741, 2.099, 14.147], [7.891, 10.226, 23.462], [7.933, 8.476, 21.505], [5.408, 1.473, 21.694], [4.472, 1.959, 18.57], [2.642, 10.223, 23.46], [9.394, 3.34, 19.582], [7.162, 4.864, 13.712], [2.686, 1.478, 21.504], [6.703, 6.99, 15.828], [2.684, 8.477, 21.5], [7.464, 2.875, 15.819], [5.084, 10.222, 23.509], [5.081, 6.72, 23.512], [4.053, 7.039, 16.435], [5.572, 6.741, 17.681], [1.272, 10.228, 21.987], [2.793, 1.336, 19.328], [7.935, 4.974, 21.507], [10.332, 6.724, 23.513], [3.809, 9.992, 18.907], [7.89, 6.729, 23.463], [6.788, 10.25, 19.951], [6.525, 3.222, 21.987], [8.124, 1.509, 19.394], [1.275, 3.229, 21.989], [1.476, 10.22, 19.891], [9.258, 6.725, 19.838], [7.936, 1.478, 21.506], [9.489, 1.62, 17.852], [7.894, 3.226, 23.464], [2.888, 5.097, 19.312], [3.934, 8.471, 23.085], [9.185, 8.475, 23.09], [8.024, 4.945, 19.382], [6.521, 6.722, 21.988], [9.188, 4.974, 23.091], [2.64, 6.727, 23.456], [3.94, 1.472, 23.088], [3.981, 6.897, 19.162], [0.197, 3.286, 18.003], [6.523, 10.223, 21.987], [0.156, 8.477, 21.7], [2.456, 3.11, 15.251], [6.875, 1.308, 17.842], [1.452, 1.441, 17.842], [6.715, 6.658, 19.72], [9.188, 1.477, 23.092], [2.689, 8.472, 19.389], [0.158, 1.481, 21.701], [2.686, 4.972, 21.503], [1.27, 6.726, 21.984], [9.22, 10.122, 19.375], [6.735, 4.904, 17.632], [0.156, 4.976, 21.698], [3.651, 0.264, 13.548], [4.991, 7.126, 14.691], [6.668, 1.793, 14.409], [1.479, 5.159, 17.804], [2.902, 5.208, 15.961], [4.102, 8.18, 13.372], [9.086, 8.033, 17.676], [5.014, 1.917, 15.704], [8.307, 8.602, 15.721], [9.132, 1.602, 15.899], [8.045, 5.011, 15.728], [9.823, 10.145, 16.195], [1.241, 8.444, 17.949], [1.229, 5.608, 14.466], [9.38, 6.781, 14.83], [5.589, 10.445, 18.415], [0.658, 3.335, 14.067], [4.747, 5.004, 14.78]]}, "structure_after_r2SCAN": {"cell_angstrom": [10.5, 10.5, 29.0], "elements": "O O O O O Si Si Si Si O Si Si O O O O O O O O Si Si O O Si Si O O O O Si O O Si Si O O Si O O Si Si Si Si O Si O O O O O O Si Si O O O Si O O O O O Si O O O O O Si O O Hf O Hf Hf Hf Hf O O O O O O O O O O O Hf O O O O O O O O O O O O O O Hf Hf Hf O O O O O Hf Hf Hf O O O O O Hf Hf Hf Hf Hf Hf O Hf O Hf Hf O O O O O Hf Hf O O Hf O O O O Mg Mg O Dy O O O Dy Mg Dy O O O O Mg Dy O", "tags": "011010011110010011100101011000111100001111111011100001110000000000111001221111211121211221222121121212211212212121211212122122221122111121222112111111111111111111", "positions_angstrom": [[1.5, 6.109, 8.818], [9.949, 1.266, 13.909], [9.558, 9.642, 12.248], [9.453, 1.032, 5.491], [0.235, 7.334, 12.576], [4.208, 8.184, 6.496], [9.647, 2.476, 6.286], [10.374, 6.212, 13.645], [0.338, 8.721, 11.766], [3.894, 9.648, 11.022], [7.137, 3.947, 9.677], [3.072, 6.487, 8.685], [7.533, 4.379, 8.187], [9.873, 4.931, 12.656], [8.498, 3.562, 5.872], [2.8, 2.696, 7.81], [2.155, 1.647, 10.049], [0.576, 3.684, 10.755], [4.771, 5.305, 12.292], [9.347, 2.106, 7.849], [7.524, 4.675, 6.601], [9.816, 4.685, 11.025], [7.769, 8.031, 7.93], [5.26, 2.711, 13.024], [6.704, 9.218, 7.96], [0.191, 7.005, 9.197], [6.31, 8.402, 17.602], [3.265, 4.152, 5.726], [8.193, 6.123, 6.216], [9.105, 8.671, 5.69], [2.067, 3.003, 10.946], [8.055, 1.484, 12.24], [8.872, 0.649, 10.008], [7.505, 1.217, 10.74], [9.963, 10.041, 6.002], [0.976, 9.902, 5.483], [5.645, 8.907, 6.775], [2.952, 1.328, 8.675], [6.233, 0.273, 11.003], [2.212, 2.656, 12.511], [4.405, 5.136, 10.74], [3.316, 9.348, 12.537], [8.898, 0.349, 13.132], [5.53, 4.304, 13.36], [9.823, 6.004, 10.116], [2.338, 2.895, 6.253], [7.707, -0.11, 14.176], [3.751, 6.505, 10.163], [5.812, 4.766, 10.038], [3.351, 7.867, 7.849], [0.69, 3.065, 6.121], [9.98, 10.101, 7.625], [4.397, 5.188, 6.364], [5.035, 10.196, 10.073], [5.802, 9.022, 9.278], [3.284, 3.978, 10.516], [5.934, 4.643, 6.161], [2.359, 10.478, 6.098], [3.961, 5.355, 7.932], [3.424, 9.337, 5.676], [2.252, 0.192, 7.73], [2.692, 1.472, 5.503], [4.458, 0.77, 8.938], [8.807, 7.499, 6.823], [10.143, 7.243, 7.686], [4.354, 6.725, 5.749], [0.338, 8.335, 10.15], [8.376, 4.078, 10.707], [6.863, 2.369, 9.814], [9.003, 0.622, 8.406], [7.481, 0.161, 7.976], [1.702, 9.396, 12.22], [3.781, 4.72, 22.831], [4.931, 2.969, 23.256], [7.76, 8.226, 19.122], [5.642, 2.724, 17.184], [-0.13, 6.501, 18.123], [0.007, 10.041, 17.718], [10.181, 2.979, 23.26], [9.247, 4.896, 17.562], [4.041, 4.321, 17.65], [1.66, 3.025, 19.446], [2.489, 2.977, 23.207], [10.015, 3.208, 15.841], [5.252, 4.72, 21.442], [6.66, 2.993, 19.499], [1.346, 6.428, 19.636], [5.25, 8.222, 21.44], [10.178, 9.978, 23.255], [3.603, 1.997, 14.05], [7.736, 9.976, 23.206], [7.778, 8.226, 21.248], [5.252, 1.223, 21.437], [4.331, 1.717, 18.364], [2.486, 9.974, 23.203], [9.232, 3.106, 19.364], [7.064, 4.621, 13.527], [2.53, 1.229, 21.248], [6.521, 6.717, 15.566], [2.528, 8.227, 21.243], [7.318, 2.678, 15.637], [4.928, 9.972, 23.252], [4.926, 6.47, 23.255], [3.907, 6.827, 16.193], [5.431, 6.508, 17.425], [1.116, 9.978, 21.73], [2.643, 1.08, 19.069], [7.779, 4.724, 21.25], [10.177, 6.475, 23.256], [3.646, 9.741, 18.611], [7.734, 6.479, 23.206], [6.623, 9.991, 19.689], [6.37, 2.973, 21.73], [7.979, 1.242, 19.149], [1.12, 2.979, 21.732], [1.322, 9.971, 19.633], [9.106, 6.494, 19.615], [7.781, 1.228, 21.249], [9.379, 1.381, 17.662], [7.738, 2.976, 23.207], [2.742, 4.868, 19.097], [3.779, 8.222, 22.828], [9.029, 8.225, 22.834], [7.88, 4.713, 19.141], [6.366, 6.472, 21.731], [9.032, 4.725, 22.834], [2.485, 6.477, 23.199], [3.784, 1.222, 22.831], [3.817, 6.667, 18.897], [0.057, 3.054, 17.81], [6.367, 9.974, 21.73], [0.0, 8.227, 21.444], [2.25, 2.927, 15.143], [6.753, 1.052, 17.591], [1.326, 1.183, 17.575], [6.55, 6.433, 19.46], [9.033, 1.228, 22.835], [2.528, 8.233, 19.125], [0.002, 1.231, 21.444], [2.53, 4.722, 21.246], [1.115, 6.476, 21.727], [9.072, 9.864, 19.123], [6.612, 4.702, 17.398], [0.0, 4.726, 21.442], [3.572, 0.167, 13.457], [4.81, 6.889, 14.435], [6.51, 1.6, 14.227], [1.345, 4.927, 17.596], [2.752, 5.0, 15.815], [3.928, 8.065, 13.222], [8.918, 7.766, 17.44], [4.882, 1.744, 15.55], [8.046, 8.405, 15.559], [8.954, 1.399, 15.741], [7.924, 4.798, 15.532], [9.622, 9.908, 15.994], [1.084, 8.193, 17.688], [1.089, 5.474, 14.4], [9.212, 6.653, 14.669], [5.433, 10.207, 18.139], [0.491, 3.184, 13.934], [4.624, 4.672, 14.663]]}, "notes_on_the_results": {"known_limit": "Where our DFT code holds a lanthanide's 4f shell in the core, it uses pslibrary's PAW files with an added f projector. That projector was set by agreement with VASP, so a repeat in VASP isn't wholly independent. "}, "run_times": ["melt and quench of 2 cells with the learned potential PET-MAD, 64 runs (162 atoms): 2,444 to 7,464 s each on 4 vCPUs (AMD EPYC, Intel Xeon).", "r²SCAN relaxation in our DFT code, 128 runs (162 atoms): 111 to 1,557 s each on 16 vCPUs (AMD EPYC, Intel Xeon).", "HSE06 single point in our DFT code, 4 runs (162 atoms): 434 to 1,188 s each on 16 vCPUs (AMD EPYC, Intel Xeon)."]}